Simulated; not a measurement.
{"formula": "Ca3Ge2As4", "space_group": "P2_1/c", "property": "point defect", "of": {"defect": "Te on As's site", "site": ["As", "4e", 0.0027, 0.5595, 0.7453]}, "method": {"name": "DD-RSH-CAM supercell at one k-point, with the atoms held where r²SCAN left them after a search in PBEsol, and corrected for its size", "program": "VASP 6.6.1, with our DFT code for the band gap and the permittivities, and pydefect 0.10.1 for the correction", "known_error": "Seventeen donors' levels were 0.19 eV from measured ones on average, but the six deeper than 0.1 eV were 0.4 off and the worst 1.7."}, "notes": ["Only the nearest neighbours are listed, so longer bonds may be left out."], "caution": "Some of these results are doubtful; see the notes after them.", "values": {"host_band_gap_eV": 1.26, "stable_charges": [1, 0], "further_charges_may_be_stable": true, "transition_levels": [{"charges": "+1/0", "above_valence_band_eV": null, "below_conduction_band_eV": null}]}, "structure": {"cell": {"a": 7.311, "b": 17.932, "c": 7.271, "beta": 111.66}, "sites": [["Ca", "4e", 0.2176, 0.1833, 0.0127], ["Ca", "4e", 0.2556, 0.0583, 0.5115], ["Ca", "4e", 0.2627, 0.5616, 0.5022], ["Ge", "4e", 0.2096, 0.6271, 0.0311], ["Ge", "4e", 0.3185, 0.7409, 0.9205], ["As", "4e", 0.0027, 0.5595, 0.7453], ["As", "4e", 0.03, 0.6862, 0.2238], ["As", "4e", 0.4857, 0.1954, 0.7684], ["As", "4e", 0.4946, 0.0659, 0.2526]], "relaxed_in": "r²SCAN", "starting_structure": "a measured one from the Crystallography Open Database"}, "ground_state": {"method": "r²SCAN", "program": "our DFT code", "energy_above_hull_meV_per_atom": 0, "magnetic_order": "none"}, "notes_on_the_results": {"notes": ["Charges from +1 to −1 were calculated, in a supercell of 108 atoms whose images lie 12.1 Å apart. There, at one mean-value k-point, away from Γ, VASP relaxed twelve defect structures with PBEsol, and then, with r²SCAN, the best at each charge that the defect held. A relaxation stops, often at its first step in the second functional, once it is predicted to gain under 4 meV more in the first or 8 meV in the second, and that gain is counted. One that runs out of steps may have up to 50 meV left. The size correction (after Kumagai and Oba) uses a static permittivity of 16.3 to 17.7 by axis. Of three sites it is on the one that is lowest at a charge of +1, by 0.40 and 0.43 eV in PBEsol. Its other charges were started only there, and on another site its levels may differ. Of the four sites that As has, only three were calculated.", "VASP then ran DD-RSH-CAM on two of the defect's structures and on the perfect cell, with the atoms held. Those are the states that were stable in r²SCAN or might become so, and the hybrid hasn't tested any other charge. The valence-band top is the perfect cell's highest level, moved by r²SCAN's step from its k-point to the true top, and the gap of 1.3 eV is DD-RSH-CAM's by our DFT code. DD-RSH-CAM's share of exact exchange falls from 100% at short range to 10% at long range, which is the inverse of the crystal's electronic permittivity, and is half way between at 0.4 Å.", "As the Fermi level rises through the gap, the defect's charge goes from +1 to 0. (+1/0) isn't settled: at a charge of 0, the search for a trapped electron found only one that has at most a quarter of its orbital on any one atom, and whose depth this method can't give. It isn't known whether the defect can turn negative.", "Counting from the valence-band top, the study from r²SCAN's energies, in HSE06's gap of 1.2 eV, has (+1/−1) unsettled at 1.12 eV. Not all of that study's levels are settled.", "At a charge of +1, it has 1 Ge at 2.66 Å and 5 Ca at 3.11 to 3.21 Å, where As had 1 Ge at 2.40 Å and 5 Ca at 2.97 to 3.04 Å.", "The remaining notes are on the crystal's structure and ground state.", "At its size, the gap in r²SCAN is typically 20 to 40% too narrow, by our tests, and can be under half the real one."]}, "run_times": {"this_property": ["Our DFT code, r²SCAN DFPT permittivity and Born charges with their ground state (36 atoms, 24 k-points, 50-point k-mesh for the density and further k-points of its own for the field's response): 9.2 min on 16 vCPUs (AMD EPYC).", "Our DFT code, RPA@r²SCAN dielectric matrix at one q-point with its ground state (36 atoms, 2 k-points, 3,696 empty bands, 100 eV screening cutoff): 10 min on 16 vCPUs (Intel Xeon).", "Our DFT code, DD-RSH-CAM single point (36 atoms, 10 k-points): 10 min on 32 vCPUs (Intel Xeon).", "Our DFT code, DD-RSH-CAM's screened stand-in single point with band energies (36 atoms, 10 k-points, bands at 2 k-points): 7.0 min on 32 vCPUs (AMD EPYC).", "Our DFT code, r²SCAN single point (36 atoms, 12 k-points): 30 s on 4 vCPUs (AMD EPYC).", "Our DFT code, HSE06 single point with band energies (36 atoms, 10 k-points, bands at 2 k-points): 5.3 min on 32 vCPUs (Intel Xeon).", "Our DFT code, r²SCAN single point with band energies (36 atoms, 24 k-points, bands at 4 k-points): 18 s on 16 vCPUs (AMD EPYC).", "Our DFT code, r²SCAN DFPT Γ-point phonons, permittivity and Born charges with their ground state (36 atoms, 24 k-points, 50-point k-mesh for the density and further k-points of its own for the field's response): 17 min on 16 vCPUs (Intel Xeon).", "pydefect, finite-size charge corrections, 29 runs: 2 to 7 s each on 4 vCPUs, summing to 87 s.", "Its runs, timed or not, include those on the perfect crystal, and the semilocal search for the defect's structures."]}}